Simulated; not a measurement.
{"formula": "Ta6W5Rh", "space_group": "Immm", "property": "electric field gradients and quadrupole couplings", "method": {"name": "r²SCAN", "program": "dft", "known_error": "In our tests on 74 crystals, 83 quadrupole couplings of various elements lay typically 10% from the measured ones, and within 25% four times in five, though small ones can be far off."}, "notes": ["The gradients are for atoms at rest. Vzz is the tensor's principal value of largest size. A coupling is the size of eQVzz/h, for the isotope's tabulated quadrupole moment Q (Stone, IAEA, INDC(NDS)-0833, 2021). A site's number counts its element's sites in the structure's order.", "Spin–orbit coupling is left out, which can move the gradients at and beside Ta and W. In our tests it moved some heavy elements' by next to nothing, and Bi's in Bi₂Se₃ by over half.", "We haven't compared a gradient at W1, W2 and W3 with measurement, so the known error doesn't cover it."], "caution": "Some of these results are doubtful; see the notes after them.", "structure": {"cell": {"a": 4.557, "b": 6.426, "c": 13.64}, "sites": [["Ta", "4g", 0, 0.2481, 0], ["Ta", "8l", 0, 0.2511, 0.3329], ["W", "2b", 0, 0.5, 0.5], ["W", "4i", 0, 0, 0.1664], ["W", "4j", 0.5, 0, 0.3342], ["Rh", "2c", 0.5, 0.5, 0]], "relaxed_in": "r²SCAN", "starting_structure": "a calculated one from the Alexandria database"}, "values": {"sites": {"Ta1": {"Vzz_1e21_V_per_m2": 5.0, "asymmetry": 0.73, "Vzz_axis": "along a", "isotope": "181Ta", "quadrupole_coupling_size_MHz": 383, "highest_NQR_line_MHz": 77.4}, "Ta2": {"Vzz_1e21_V_per_m2": 4.64, "asymmetry": 0.33, "Vzz_axis": "along its bonds to Rh and W", "isotope": "181Ta", "quadrupole_coupling_size_MHz": 356, "highest_NQR_line_MHz": 75.4}, "W1": {"Vzz_1e21_V_per_m2": 24.4, "asymmetry": 0.19}, "W2": {"Vzz_1e21_V_per_m2": -1.16, "asymmetry": 0.57}, "W3": {"Vzz_1e21_V_per_m2": -13.3, "asymmetry": 0.06}, "Rh": {"Vzz_1e21_V_per_m2": 1.49, "asymmetry": 0.15}}}, "ground_state": {"method": "r²SCAN", "program": "dft", "energy_above_hull_meV_per_atom": 6, "magnetic_order": "none"}, "notes_on_the_results": {"notes": ["At Ta1, a coarser mesh of k-points changes the gradient by 7%.", "At Ta2, a coarser mesh of k-points changes the gradient by 9%.", "By Löwdin's projections, Ta1's d orbitals hold 4.01 electrons, and dxy + dx²−y² − (dxz + dyz)/2 − dz² is +0.12, with z along the axis of Vzz; Ta2's d orbitals hold 4.05 electrons, and dxy + dx²−y² − (dxz + dyz)/2 − dz² is +0.10, with z along the axis of Vzz. These counts move charge from anions to cations, so they compare only between sites with like neighbours, and to about 0.03 electron. A positive imbalance makes Vzz more positive, but uneven p orbitals, which aren't counted, often outweigh it.", "At W1, W2, W3 and Rh, a coarser mesh of k-points may change the gradient by up to a quarter, or by 0.04 × 10²¹ V/m² where it is small."]}, "run_times": {"this_property": ["r²SCAN single point with electric field gradients, 2 runs (12 atoms): 11 s (480 k-points) and 17 s (960 k-points) on 16 vCPUs (AMD EPYC).", "r²SCAN single point (12 atoms, 480 k-points): 17 s on 16 vCPUs (AMD EPYC).", "Together these used 12 vCPU-minutes."]}}